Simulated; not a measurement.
{"formula": "Sr2Zn2O2TeSe", "space_group": "P3m1", "property": "band gap", "method": {"name": "HSE06, without phonons or spin–orbit coupling, but for the values that name the coupling", "program": "dft", "known_error": "In our tests on 150 semiconductors to which it gave 1 to 4 eV, HSE06 missed the measured gap by 0.3 eV on average, and was up to about 1 eV too narrow in ionic ones."}, "notes": ["The change that spin–orbit coupling makes to the gap is from HSE06 made self-consistent with it.", "In our tests on 16 gaps under 4 eV, HSE06 with the coupling was 0.2 eV narrower than measured on average, and it can be 1 eV narrower in an ionic crystal."], "values": {"band_gap_eV": 1.94, "gap_type": "direct", "valence_top_at": "Γ", "conduction_bottom_at": "Γ", "least_direct_gap_eV": 1.94, "band_gap_with_spin_orbit_eV": 1.63, "least_direct_gap_with_spin_orbit_eV": 1.63}, "structure": {"cell": {"a": 4.108, "c": 12.067}, "sites": [["Sr", "1a", 0, 0, 0], ["Sr", "1b", "1/3", "2/3", 0.4803], ["Zn", "1c", "2/3", "1/3", 0.2718], ["Zn", "1c", "2/3", "1/3", 0.7916], ["O", "1c", "2/3", "1/3", 0.4283], ["O", "1c", "2/3", "1/3", 0.9483], ["Te", "1a", 0, 0, 0.6977], ["Se", "1b", "1/3", "2/3", 0.198]], "relaxed_in": "r²SCAN", "starting_structure": "a calculated one from the Open Quantum Materials Database"}, "ground_state": {"method": "r²SCAN", "program": "dft", "energy_above_hull_meV_per_atom": 13, "band_gap_eV": 1.49, "band_gap_with_spin_orbit_eV": 1.22, "magnetic_order": "none"}, "run_times": {"this_property": ["HSE06 single point with band energies (8 atoms, 144 k-points, bands at 1 k-point): 50 s on 16 vCPUs (AMD EPYC).", "HSE06 single point (8 atoms, 36 k-points): 13 s on 16 vCPUs (AMD EPYC).", "HSE06+SOC single point (8 atoms, 36 k-points): 45 s on 16 vCPUs (AMD EPYC).", "Together these used 29 vCPU-minutes."]}}